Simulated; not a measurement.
{"formula": "RhIrIn2", "space_group": "Fm-3m", "property": "plasma frequency and Fermi velocity", "method": {"name": "r²SCAN", "program": "The DFT code and BoltzTraP2 26.3.1", "known_error": "In our tests on 28 metals, its plasma frequencies missed the measured ones by 13% in the median and were mostly too high, most of all in the magnets Fe and FeSn, at 1.7 and 2.6 times the measured."}, "notes": ["BoltzTraP2 interpolated the bands from 120 irreducible k-points. The sums over the Fermi surface are at 300 K, without spin–orbit coupling. The plasma frequency is Drude's, unscreened. All electrons are taken to have one mean free path λ, which isn't calculated. Correlations that make electrons heavier are left out."], "structure": {"cell": {"a": 6.43}, "sites": [["Rh", "4a", 0, 0, 0], ["Ir", "4b", 0.5, 0.5, 0.5], ["In", "8c", 0.25, 0.25, 0.25]], "relaxed_in": "r²SCAN", "starting_structure": "a calculated one from the Alexandria database"}, "values": {"plasma_frequency_eV": 4.98, "rms_fermi_velocity_1e5_m_per_s": 5.12, "resistivity_times_mean_free_path_1e-16_ohm_m2": 14.1}, "ground_state": {"method": "r²SCAN", "program": "dft", "energy_above_hull_meV_per_atom": 49, "magnetic_order": "none"}, "notes_on_the_results": {"notes": ["On their own k-mesh, these sums have 0.60 states per eV and atom at the Fermi level."]}, "run_times": {"this_property": ["r²SCAN single point with band energies, 3 runs (4 atoms, 9×9×9 k-mesh): from 6 s (bands at 47 k-points) to 9 s (bands at 320 k-points) on 4 vCPUs (AMD EPYC), summing to 22 s.", "BoltzTraP2, band interpolation and Boltzmann transport, 2 runs (4 atoms, 5 bands): 8 s (47 irreducible k-points) and 10 s (120 irreducible k-points) on 4 vCPUs (AMD EPYC).", "Together these used 2.7 vCPU-minutes."]}}